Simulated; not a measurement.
{"material": "amorphous Hf₅₂Sc₄₈ oxynitride with 29% N", "nominal_atomic_percent": {"Hf": 20.5, "N": 17.57, "O": 43.02, "Sc": 18.92}, "how_its_cells_were_made": "The learned potential PET-MAD-S 1.6 cooled 6 melts of about 99 atoms (starting temperature 4400 to 4500 K) at 96 to 890 K/ps, with its pressure corrected to DFT's, to 45% of their starting temperature, and then to 300 K in a few ps. VASP, in r²SCAN+rVV10 without spin, then relaxed each glass's atoms and volume at 0 K. Springs kept the hot anions from pairing. So fast a quench leaves more disorder than a real glass has, and the composition may really crystallise or unmix.", "cell": "Number 6 of 6. One cell's values scatter about the glass's.", "atoms_in_the_cell": {"Hf": 20, "N": 17, "O": 43, "Sc": 19}, "structure": {"method": "A learned potential's quench, last relaxed in r²SCAN+rVV10 by our DFT code.", "cubic_cell_side_angstrom": 10.81, "positions_angstrom": {"Hf": [[4.93, 3.83, 1.22], [0.38, 6.69, 9.24], [4.02, 2.43, 6.16], [7.07, 9.24, 10.31], [6.39, 2.08, 9.01], [1.67, 1.23, 0.11], [1.35, 10.65, 5.51], [4.78, 10.01, 4.34], [3.33, 9.09, 10.5], [0.75, 9.74, 8.55], [10.08, 0.92, 2.7], [2.35, 6.09, 1.46], [8.19, 6.43, 0.32], [4.12, 7.44, 6.98], [9.52, 1.76, 6.06], [5.39, 7.28, 2.21], [10.73, 3.85, 0.55], [6.89, 1.87, 4.06], [3.85, 10.56, 7.81], [2.48, 4.38, 9.12]], "N": [[1.31, 2.96, 9.98], [6.92, 7.34, 9.46], [6.31, 5.49, 1.0], [1.5, 5.79, 7.88], [2.48, 10.71, 9.32], [8.71, 10.7, 1.34], [2.81, 3.49, 4.77], [6.99, 8.2, 1.28], [10.44, 0.1, 7.07], [3.62, 4.95, 2.52], [9.4, 5.78, 9.46], [0.42, 2.15, 1.63], [4.93, 1.46, 7.91], [3.9, 7.31, 0.61], [9.07, 9.17, 9.48], [5.92, 2.21, 0.26], [0.52, 8.9, 4.75]], "O": [[1.38, 7.42, 2.5], [8.93, 4.73, 1.25], [2.82, 10.66, 4.11], [7.38, 0.46, 9.7], [2.97, 6.42, 5.62], [3.96, 4.61, 10.45], [6.89, 4.03, 8.76], [8.37, 2.3, 2.57], [8.04, 8.38, 6.41], [2.9, 10.41, 1.19], [3.96, 8.54, 3.1], [5.16, 10.06, 10.64], [8.21, 5.55, 6.88], [0.89, 4.7, 2.17], [4.5, 5.82, 8.18], [8.3, 1.95, 7.69], [5.74, 6.77, 6.13], [5.39, 3.93, 5.86], [4.62, 9.34, 6.2], [10.43, 3.51, 6.62], [8.44, 0.41, 4.67], [6.02, 0.26, 2.78], [1.28, 5.51, 10.62], [8.84, 8.46, 3.85], [5.3, 1.13, 5.06], [8.66, 5.86, 3.87], [3.37, 2.24, 1.44], [0.06, 0.21, 10.11], [2.75, 0.84, 6.54], [1.21, 8.4, 10.13], [0.17, 1.29, 4.58], [0.4, 10.18, 2.08], [4.17, 8.54, 8.7], [9.7, 7.46, 1.29], [0.22, 5.89, 5.11], [6.25, 8.66, 3.94], [5.95, 3.3, 3.03], [2.09, 9.14, 7.03], [9.16, 2.66, 10.14], [6.06, 6.0, 3.66], [10.61, 7.95, 7.64], [2.82, 3.46, 7.43], [8.21, 3.12, 5.05]], "Sc": [[10.14, 9.34, 0.54], [4.77, 0.71, 1.19], [8.51, 7.5, 8.14], [6.18, 5.11, 7.22], [8.91, 4.0, 8.5], [7.61, 9.58, 2.69], [7.3, 7.24, 4.87], [9.36, 9.47, 5.53], [7.51, 4.63, 2.69], [1.57, 4.48, 6.16], [5.17, 6.32, 10.05], [1.12, 7.43, 6.12], [9.22, 0.57, 8.99], [4.28, 5.1, 4.49], [10.33, 7.15, 3.31], [2.05, 9.28, 2.83], [7.92, 1.73, 0.71], [9.33, 4.83, 5.44], [2.17, 3.27, 2.84]]}}, "density": {"method": "The volume that VASP's r²SCAN+rVV10 gave after the learned potential's quench.", "known_error": "It was 4% from the measured density (root mean square) in 45 oxide glasses and dense films.", "g_per_cm3": 7.03}, "thermal_conductivity": {"method": "Calculated by the harmonic theory of Allen and Feldman, in r²SCAN+rVV10 without spin, by our plane-wave PAW DFT code. That relaxed the cell's atoms again at its volume, to 0.003 eV/Å, and found its force constants by perturbation theory, at 500 eV and Γ. They were interpolated to 4×4×4 wavevectors, with the long-ranged forces of the Born charges. A mode's diffusivity sums its couplings to the others by the heat flux, and we gave that sum's delta function a Gaussian's standard deviation of 1.2 meV, which is four spacings of the lower half of the modes. The modes have Bose–Einstein statistics, and the structure is frozen at every temperature. Anharmonicity, the long free paths of sound waves, any electrons' heat and a film's interfaces are left out.", "known_error": "It usually reads low, and it failed its check on films. For about 55 bulk oxide glasses at room temperature, it gave a median 0.8 of the measured value, and 0.65 to 1.1 for eight in ten. About a quarter of those were measured as diffusivities, which we multiplied by our own heat capacities. For 19 oxide and nitride films the median was 0.8 too, but that range was 0.5 to 1.6, and it predicted the changes between one laboratory's films no better than assuming none. In–Zn and In–Ga–Zn oxides read 0.45 to 0.75, and no oxide of Hf or Zr could be checked. Other temperatures are nearly unchecked, and the cold values can be much lower still, as Si₃N₄'s was at 100 K.", "at_300_k_w_per_m_k": 0.827, "along_x_y_and_z_at_300_k_w_per_m_k": [0.83, 0.835, 0.816], "by_temperature_w_per_m_k": {"100 K": 0.395, "150 K": 0.559, "200 K": 0.68, "250 K": 0.766, "300 K": 0.827, "400 K": 0.902, "500 K": 0.943, "600 K": 0.967}}, "dielectric_response": {"method": "Perturbation theory in r²SCAN+rVV10 by our DFT code, on a shifted 2×2×2 mesh, with the ions' part from the harmonic modes at Γ. One soft mode can dominate that part in a cell.", "known_error": "These weren't themselves checked against measurements. In 356 oxide cells both constants were a median 2% above those of a method in VASP, whose static constant erred by about 25% against measured oxides. That one was 1.6 to 1.8 times too high for five of nine films with much La or Zr, and only 0.4 to 0.6 of the four highest measured constants, those of Nb₂O₅, SrTa₂O₆, LaLuO₃ and a bismuth borate.", "electronic_dielectric_constant": 5.11, "static_dielectric_constant": 21.3, "mean_born_charges_e": {"Hf": 4.85, "N": -3.19, "O": -2.62, "Sc": 3.69}}, "notes_on_the_results": {"remarks": ["2 of the 6 melts showed Bragg peaks at first, and ended amorphous only when cooled again, faster."]}, "run_times": ["r²SCAN+rVV10 relaxation, perturbation theory with a field and Allen–Feldman sums in our DFT code (99 atoms): 737 s on 16 vCPUs (AMD EPYC)."]}